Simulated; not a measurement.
{"formula": "VFe6Al5", "space_group": "C2/m", "property": "electric field gradients and quadrupole couplings", "method": {"name": "r²SCAN", "program": "dft", "known_error": "In our tests on 74 crystals, none a known magnet or with a U, 83 quadrupole couplings lay typically 10% from the measured ones, but small ones can be far off, and in four salts with nearly degenerate d orbitals Fe's Mössbauer splittings were mostly 1.6 to 3 times too large."}, "notes": ["The gradients are for atoms at rest. Vzz is the tensor's principal value of largest size. A coupling is the size of eQVzz/h, for the isotope's tabulated quadrupole moment Q (Stone, IAEA, INDC(NDS)-0833, 2021). A site's number counts its element's sites in the structure's order.", "The gradients are those of the magnetic state, whose order, uneven filling of the orbitals or slight distortion can give a site a gradient or an asymmetry that the structure's symmetry forbids. Where it makes a site's atoms differ, the largest is given. An NQR line leaves out the hyperfine field of that order, which would split it.", "The remaining notes are on the crystal's structure and ground state.", "r²SCAN puts the magnetic metals Cr, Fe and Co too low in energy beside many of their compounds, so one that has been made can seem unstable, most of all where that element is among its competing phases.", "r²SCAN can give a metal moments that are too large, or that the real one lacks, and can choose the wrong order."], "caution": "Some of these results are doubtful; see the notes after them.", "structure": {"cell": {"a": 12.783, "b": 5.837, "c": 4.066, "beta": 105.82}, "sites": [["V", "2a", 0, 0, 0], ["Fe", "4h", 0, 0.2447, 0.5], ["Fe", "8j", 0.1721, 0.2476, 0.139], ["Al", "2b", 0, 0.5, 0], ["Al", "4i", 0.1614, 0, 0.636], ["Al", "4i", 0.3391, 0, 0.3659]], "relaxed_in": "r²SCAN", "starting_structure": "a calculated one from the Alexandria database"}, "values": {"sites": {"V": {"Vzz_1e21_V_per_m2": 0.85, "asymmetry": 0.99, "isotope": "51V", "quadrupole_coupling_size_MHz": 1.07, "highest_NQR_line_MHz": 0.205}, "Fe1": {"Vzz_1e21_V_per_m2": 1.02, "asymmetry": 0.25}, "Fe2": {"Vzz_1e21_V_per_m2": -1.54, "asymmetry": 0.27}, "Al1": {"Vzz_1e21_V_per_m2": 1.03, "asymmetry": 0.9, "Vzz_axis": "at 89° to its shortest bond (to Fe)", "isotope": "27Al", "quadrupole_coupling_size_MHz": 3.64, "highest_NQR_line_MHz": 0.978}, "Al2": {"Vzz_1e21_V_per_m2": 0.56, "asymmetry": 0.8, "Vzz_axis": "along b", "isotope": "27Al", "quadrupole_coupling_size_MHz": 1.97, "highest_NQR_line_MHz": 0.539}, "Al3": {"Vzz_1e21_V_per_m2": 0.33, "asymmetry": 0.44, "Vzz_axis": "at 62° to its shortest bond (to Fe)", "isotope": "27Al", "quadrupole_coupling_size_MHz": 1.17, "highest_NQR_line_MHz": 0.34}}}, "ground_state": {"method": "r²SCAN", "program": "dft", "energy_above_hull_meV_per_atom": 72, "magnetic_order": "antiferromagnetic"}, "notes_on_the_results": {"notes": ["By Löwdin's projections, Al1's p orbital along the axis of Vzz holds 0.80 electrons, and the two across it 0.90 each on average; Al2's p orbital along the axis of Vzz holds 0.81 electrons, and the two across it 0.89 each on average; Al3's p orbital along the axis of Vzz holds 0.82 electrons, and the two across it 0.84 each on average. These counts move charge from anions to cations, so they compare only between sites with like neighbours, and to about 0.03 electron. In our tests an imbalance of under 0.2 electron followed the gradient poorly.", "At V, Fe1 and Fe2, a coarser mesh of k-points may change the gradient by up to a quarter, or by 0.04 × 10²¹ V/m² where it is small.", "Where the asymmetry is near 1, Vzz's sign and axis say little.", "The remaining notes are on the crystal's structure and ground state.", "The crystal's relaxation began in space group Immm with 12 atoms in the primitive cell, and didn't keep that symmetry.", "Against the structure on which the magnetic orders were first compared, the lowest one's relaxation strains the crystal by up to 2.4% and shifts atoms by up to 0.13 Å."]}, "run_times": {"this_property": ["r²SCAN single point with electric field gradients, 2 runs (24 atoms, spin-polarised): 66 s (288 k-points) and 1.8 min (648 k-points) on 16 vCPUs (AMD EPYC).", "r²SCAN single point (24 atoms, 288 k-points, spin-polarised): 71 s on 16 vCPUs (AMD EPYC).", "Together these used 65 vCPU-minutes."]}}